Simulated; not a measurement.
{"material": "amorphous SiO₂/largely crystalline HfO₂ with an oxide layer of 75% Zr and 25% Dy", "family": "dipole layers between amorphous silica and largely crystalline hafnia", "design": {"dopant": "Dy", "codopant": "Zr", "share": 75}, "added_cations_1e14_per_cm2": {"Dy": 1.81, "Zr": 5.44}, "method": "Learned potentials made this structure. NEP89 quenched the two films, and PET-MAD relaxed them, and then, with every mass set to 25 u, melted the middle of the stack at 5000 K, held it at 3200 K for 4.5 ps, cooled it to 1400 K in 9 ps and then to 100 K, and relaxed it. r²SCAN in our DFT code at 500 eV (PAW, Γ point, dipole correction) then relaxed it for up to 12 steps, towards 0.12 eV/Å. Atoms tagged 0 stayed where the potentials put them, and those tagged 2 moved as one body. The undoped stacks' and crystalline oxides' values were calculated beforehand in our DFT code, with the same PAW files. A threshold shift is the vacuum step of a blank, which is the same stack with a layer of HfO₂, less this stack's. The learned potential is poor for open 4f shells, so it melted Y in place of Dy, and only the DFT relaxation tells the two apart. There Dy is trivalent, with its 4f electrons held in the core, so their levels are left out of the gap.", "check_against_measurements": "This method missed its check: for six elements, differences between mean shifts were 0.32 V off, where 0.25 was allowed and predicting no change gives 0.44. That supports a large change's direction, and not its size. The other quantities are unchecked. Measured with Dy alone, in other stacks: about −0.25 V from a 1 nm cap, of which an unknown share reached the interface (Van Elshocht et al., Journal of Vacuum Science and Technology B 27, 209, 2009). No measured shift was compared for Zr.", "limits": "There is no silicon channel, gate metal or fixed charge, and the layer was put at the interface by hand. The potentials have no explicit long-range electrostatics. PET-MAD's energies favour large dipoles more than r²SCAN's do, so it probably exaggerates differences between layers. The slab's free faces can set its gap. The melt's height is fixed by an assumed volume for each oxide, which the added thickness mostly repeats.", "note": "This is one small glass. Its step scatters from glass to glass by 0.6 to 1.2 V, depending on the layer, so only the mean of many is a prediction. A state's shares are as our DFT code divides it among the atoms, and another division would give other shares.", "caution": "Some of these results are doubtful; see the notes after them.", "zero_of_the_shifts": "The blank only adds HfO₂ to HfO₂, which should shift nothing, yet its vacuum step lies 0.26 ± 0.05 V from that of the stack with no layer, for an unknown cause. So the zero of these shifts is unsure by about that much, and those from the blank were mostly more negative than the measured ones. This layer's mean shift is negative from the blank and positive from the stack with no layer, so the calculation doesn't show which way it moves a threshold.", "threshold_shift_of_all_cells_V": {"mean": -0.199, "standard_error": 0.063, "cells": 128, "mean_from_the_stack_with_no_layer": 0.065}, "r2SCAN": {"vacuum_step_hafnia_less_silica_eV": -1.171, "slab_gap_eV": 3.996, "highest_filled_state_shares": {"Si": 0.0, "O": 0.95, "Hf": 0.05, "Zr": 0.0, "Dy": 0.0}, "lowest_empty_state_shares": {"Si": 0.0, "O": 0.39, "Hf": 0.5, "Zr": 0.11, "Dy": 0.0}, "threshold_shift_V": -0.355, "largest_force_left_eV_per_angstrom": 0.091, "dopants": {"Dy": {"effective_coordination_number": 4.99, "oxygen_bond_angstrom": 2.251, "share_of_its_oxygens_on_Si": 0.33, "share_of_its_oxygens_on_Hf": 0.58}, "Zr": {"effective_coordination_number": 4.95, "oxygen_bond_angstrom": 2.064, "share_of_its_oxygens_on_Si": 0.46, "share_of_its_oxygens_on_Hf": 0.54}}, "Si_O_Si_bridges": 41, "oxygens_on_one_Si": 14, "O_O_bonds": 0}, "structure_from_the_learned_potentials": {"cell_angstrom": [10.5, 10.5, 29.0], "elements": "Si Si O O Si O Si O Si Si O O O O O O Si O O Si O O Si O O O O O Si O O O O Si O O Si Si O O Si O Si Si O O Si Si O O O O O O Si O O O O O O O Si O O Si O Si Si O O Si O O O Hf Hf O Hf Hf O Hf Hf O O O O O O Hf O O O O O O O O O Hf Hf O O O Hf Hf O O O Hf O O O O Hf O Hf O O Hf Hf O Hf Hf Hf Hf O O O O O Hf O Hf O O O O O Hf O O O Hf Zr O Zr O O O Zr O Zr O Zr Dy O O O O O O O Zr O Dy O", "tags": "10101111000111100010000110110000000110011110001110101001110001100001000111221222111212212211122122212112111212222121112212112121112222112121112211111111111111111111111", "positions_angstrom": [[10.215, 7.752, 12.122], [3.743, 7.962, 6.19], [8.183, 3.25, 13.784], [6.683, 7.696, 8.085], [7.922, 10.346, 16.492], [1.264, 7.799, 9.528], [6.493, 9.979, 12.281], [2.714, 5.618, 9.232], [7.82, 4.75, 7.243], [2.595, 2.684, 7.52], [5.491, 1.182, 6.356], [2.659, 2.986, 12.128], [0.776, 8.269, 15.561], [5.241, 3.107, 12.589], [6.026, 10.189, 10.729], [7.615, 5.301, 8.762], [2.109, 6.927, 8.5], [10.08, 1.79, 8.356], [6.367, 6.687, 10.529], [6.416, 6.373, 8.97], [4.412, 10.348, 8.318], [3.906, 3.559, 7.839], [4.159, 0.345, 6.782], [2.006, 0.498, 12.337], [5.174, 6.258, 12.883], [9.396, 4.462, 7.08], [8.789, 9.099, 15.957], [4.256, 1.5, 10.572], [6.806, 7.455, 6.473], [1.114, 6.364, 7.368], [6.284, 1.548, 8.853], [2.072, 2.208, 8.956], [2.573, 7.153, 5.338], [4.028, 4.717, 8.96], [5.128, 5.672, 8.307], [10.39, 6.18, 12.111], [10.433, 8.714, 9.423], [6.64, 1.864, 7.288], [7.368, 5.939, 6.218], [9.387, 8.17, 13.498], [1.376, 1.971, 12.193], [2.658, 3.457, 17.129], [2.388, 9.436, 12.505], [9.496, 8.738, 6.545], [3.752, 9.564, 5.89], [1.523, 3.654, 6.846], [4.168, 2.892, 11.42], [0.718, 1.36, 9.395], [4.423, 4.103, 10.383], [0.493, 5.216, 5.15], [7.576, 5.614, 12.801], [6.892, 3.44, 7.01], [6.621, 8.303, 12.513], [9.544, 8.254, 8.107], [1.056, 6.641, 5.776], [9.538, 8.391, 10.753], [1.081, 8.572, 12.261], [0.425, 1.936, 10.877], [3.296, 7.754, 7.754], [2.926, 1.389, 6.629], [8.011, 1.134, 6.89], [6.416, 10.002, 16.119], [9.935, 8.87, 14.847], [10.473, 7.84, 5.593], [5.292, 7.533, 5.858], [9.605, 1.288, 6.862], [10.063, 10.273, 6.48], [5.213, 0.586, 9.613], [0.107, 3.94, 6.142], [7.954, 8.522, 6.003], [10.096, 2.412, 5.754], [6.558, 6.658, 12.114], [1.398, 4.866, 14.959], [2.899, 1.455, 15.094], [1.756, 4.096, 22.033], [8.476, 0.594, 23.415], [0.93, 6.348, 16.588], [4.474, 7.6, 21.839], [3.229, 0.597, 23.424], [5.89, 2.346, 22.314], [8.439, 8.699, 19.69], [4.877, 0.576, 15.562], [1.835, 3.852, 18.88], [9.727, 4.099, 21.828], [8.409, 2.218, 20.047], [9.726, 0.597, 21.832], [4.525, 2.35, 23.791], [2.99, 2.04, 19.493], [4.475, 0.6, 21.836], [0.643, 5.847, 22.314], [10.461, 10.413, 14.474], [7.835, 0.304, 12.642], [3.452, 9.693, 16.564], [9.724, 7.598, 21.829], [1.755, 7.598, 22.034], [9.766, 7.175, 17.602], [9.773, 2.349, 23.789], [7.333, 9.348, 23.838], [7.332, 5.842, 23.843], [4.881, 4.262, 19.743], [5.89, 9.347, 22.316], [1.463, 7.541, 18.459], [9.632, 5.864, 15.488], [2.082, 2.347, 23.85], [3.22, 8.249, 17.983], [10.186, 7.465, 19.548], [0.383, 5.63, 20.249], [2.084, 9.347, 23.849], [3.143, 5.067, 19.56], [3.228, 7.597, 23.426], [7.005, 0.596, 22.023], [4.475, 4.104, 21.839], [1.755, 0.597, 22.036], [0.526, 2.579, 19.937], [0.642, 2.346, 22.318], [5.408, 4.355, 17.854], [8.47, 5.678, 17.107], [6.962, 6.943, 17.439], [9.774, 9.343, 23.789], [8.479, 7.593, 23.415], [9.338, 4.016, 19.713], [7.332, 2.344, 23.838], [4.622, 0.769, 19.476], [6.816, 7.454, 19.371], [0.641, 9.346, 22.317], [8.083, 0.256, 20.021], [7.005, 4.097, 22.024], [8.448, 5.995, 19.443], [5.684, 2.377, 20.164], [4.897, 7.446, 18.488], [7.002, 7.594, 22.031], [3.228, 4.096, 23.425], [9.774, 5.844, 23.786], [8.478, 4.094, 23.414], [8.404, 3.823, 17.909], [0.438, 9.479, 20.169], [4.525, 5.847, 23.8], [5.963, 5.824, 20.266], [2.082, 5.847, 23.845], [5.15, 6.096, 16.613], [3.048, 6.565, 16.718], [0.337, 4.746, 17.856], [4.527, 9.349, 23.795], [5.888, 5.844, 22.322], [6.235, 4.245, 13.934], [3.122, 9.877, 19.335], [2.874, 3.608, 15.254], [3.651, 8.774, 11.798], [1.044, 0.403, 17.473], [4.477, 4.77, 15.051], [1.426, 0.561, 19.374], [8.337, 1.231, 15.69], [1.771, 10.371, 15.662], [5.702, 2.336, 15.175], [8.971, 1.445, 13.808], [6.727, 2.748, 17.087], [5.096, 1.222, 17.598], [6.931, 4.926, 15.788], [0.583, 10.23, 9.418], [0.321, 2.475, 13.345], [5.399, 10.205, 13.511], [8.03, 0.36, 18.03], [2.842, 9.258, 14.092], [4.631, 8.166, 13.581], [5.158, 7.609, 15.348], [9.888, 4.826, 13.64], [6.137, 9.777, 20.054]]}, "structure_after_r2SCAN": {"cell_angstrom": [10.5, 10.5, 29.0], "elements": "Si Si O O Si O Si O Si Si O O O O O O Si O O Si O O Si O O O O O Si O O O O Si O O Si Si O O Si O Si Si O O Si Si O O O O O O Si O O O O O O O Si O O Si O Si Si O O Si O O O Hf Hf O Hf Hf O Hf Hf O O O O O O Hf O O O O O O O O O Hf Hf O O O Hf Hf O O O Hf O O O O Hf O Hf O O Hf Hf O Hf Hf Hf Hf O O O O O Hf O Hf O O O O O Hf O O O Hf Zr O Zr O O O Zr O Zr O Zr Dy O O O O O O O Zr O Dy O", "tags": "10101111000111100010000110110000000110011110001110101001110001100001000111221222111212212211122122212112111212222121112212112121112222112121112211111111111111111111111", "positions_angstrom": [[10.158, 7.752, 12.08], [3.743, 7.962, 6.19], [8.164, 3.224, 13.689], [6.683, 7.696, 8.085], [7.82, 10.333, 16.38], [1.259, 7.803, 9.523], [6.472, 9.941, 12.231], [2.714, 5.618, 9.23], [7.82, 4.75, 7.243], [2.595, 2.684, 7.52], [5.491, 1.182, 6.356], [2.658, 2.962, 12.113], [0.701, 8.243, 15.464], [5.252, 3.022, 12.529], [6.018, 10.142, 10.677], [7.615, 5.301, 8.762], [2.109, 6.927, 8.5], [10.08, 1.79, 8.356], [6.363, 6.693, 10.517], [6.416, 6.373, 8.97], [4.412, 10.348, 8.318], [3.906, 3.559, 7.839], [4.159, 0.345, 6.782], [1.999, 0.472, 12.232], [5.166, 6.21, 12.826], [9.396, 4.462, 7.08], [8.731, 9.098, 15.899], [4.238, 1.47, 10.539], [6.806, 7.455, 6.473], [1.114, 6.364, 7.368], [6.284, 1.548, 8.853], [2.072, 2.208, 8.956], [2.573, 7.153, 5.338], [4.028, 4.717, 8.96], [5.128, 5.672, 8.307], [10.341, 6.186, 12.015], [10.433, 8.723, 9.414], [6.64, 1.864, 7.288], [7.368, 5.939, 6.218], [9.295, 8.139, 13.44], [1.373, 1.949, 12.166], [2.535, 3.407, 16.95], [2.349, 9.405, 12.434], [9.496, 8.738, 6.545], [3.752, 9.564, 5.89], [1.523, 3.654, 6.846], [4.159, 2.857, 11.385], [0.718, 1.362, 9.39], [4.413, 4.087, 10.374], [0.493, 5.216, 5.15], [7.571, 5.582, 12.758], [6.892, 3.44, 7.01], [6.598, 8.273, 12.489], [9.544, 8.254, 8.107], [1.056, 6.641, 5.776], [9.506, 8.426, 10.72], [1.012, 8.579, 12.261], [0.407, 1.953, 10.86], [3.296, 7.754, 7.754], [2.926, 1.389, 6.629], [8.011, 1.134, 6.89], [6.333, 9.972, 15.959], [9.857, 8.852, 14.774], [10.473, 7.84, 5.593], [5.292, 7.533, 5.858], [9.605, 1.288, 6.862], [10.063, 10.273, 6.48], [5.213, 0.571, 9.597], [0.107, 3.94, 6.142], [7.954, 8.522, 6.003], [10.096, 2.412, 5.754], [6.556, 6.632, 12.095], [1.326, 4.874, 14.812], [2.822, 1.426, 14.967], [1.568, 4.043, 21.889], [8.287, 0.542, 23.27], [0.836, 6.316, 16.462], [4.286, 7.548, 21.695], [3.041, 0.544, 23.28], [5.702, 2.294, 22.17], [8.294, 8.675, 19.52], [4.784, 0.552, 15.44], [1.695, 3.773, 18.702], [9.538, 4.046, 21.684], [8.228, 2.183, 19.93], [9.537, 0.545, 21.688], [4.337, 2.298, 23.646], [2.838, 1.985, 19.331], [4.286, 0.548, 21.692], [0.454, 5.794, 22.17], [10.388, 10.383, 14.38], [7.813, 0.26, 12.589], [3.342, 9.651, 16.478], [9.536, 7.546, 21.685], [1.567, 7.546, 21.89], [9.649, 7.134, 17.471], [9.585, 2.297, 23.644], [7.145, 9.295, 23.694], [7.144, 5.79, 23.699], [4.726, 4.203, 19.601], [5.702, 9.294, 22.172], [1.339, 7.492, 18.342], [9.543, 5.844, 15.352], [1.894, 2.295, 23.706], [3.102, 8.187, 17.874], [10.056, 7.423, 19.407], [0.235, 5.576, 20.102], [1.895, 9.295, 23.705], [2.995, 5.001, 19.361], [3.039, 7.545, 23.282], [6.816, 0.544, 21.879], [4.287, 4.052, 21.695], [1.566, 0.545, 21.892], [0.366, 2.526, 19.798], [0.454, 2.294, 22.174], [5.302, 4.291, 17.73], [8.381, 5.62, 16.969], [6.861, 6.877, 17.314], [9.586, 9.291, 23.645], [8.29, 7.541, 23.271], [9.191, 3.957, 19.582], [7.143, 2.292, 23.693], [4.47, 0.712, 19.326], [6.693, 7.386, 19.235], [0.453, 9.294, 22.173], [7.91, 0.214, 19.901], [6.817, 4.044, 21.88], [8.307, 5.943, 19.31], [5.516, 2.317, 20.025], [4.793, 7.412, 18.358], [6.813, 7.542, 21.886], [3.039, 4.044, 23.281], [9.585, 5.792, 23.642], [8.29, 4.042, 23.269], [8.315, 3.766, 17.774], [0.287, 9.419, 20.032], [4.336, 5.795, 23.656], [5.8, 5.762, 20.123], [1.893, 5.795, 23.701], [5.04, 6.044, 16.503], [2.953, 6.527, 16.594], [0.231, 4.705, 17.682], [4.338, 9.297, 23.651], [5.699, 5.792, 22.178], [6.208, 4.195, 13.863], [2.968, 9.829, 19.21], [2.778, 3.582, 15.075], [3.579, 8.696, 11.712], [0.915, 0.386, 17.354], [4.406, 4.718, 14.939], [1.277, 0.507, 19.258], [8.267, 1.214, 15.591], [1.691, 10.357, 15.568], [5.655, 2.288, 15.084], [8.941, 1.428, 13.735], [6.632, 2.665, 17.022], [4.964, 1.161, 17.463], [6.856, 4.86, 15.694], [0.593, 10.234, 9.405], [0.342, 2.44, 13.339], [5.333, 10.176, 13.401], [7.85, 0.382, 17.908], [2.819, 9.255, 14.015], [4.581, 8.119, 13.491], [5.073, 7.576, 15.261], [9.853, 4.803, 13.525], [5.968, 9.744, 19.916]]}, "notes_on_the_results": {"known_limit": "Where our DFT code holds a lanthanide's 4f shell in the core, it uses pslibrary's PAW files with an added f projector. That projector was set by agreement with VASP, so a repeat in VASP isn't wholly independent. "}, "run_times": ["melt and quench of 2 cells with the learned potential PET-MAD, 64 runs (167 atoms): 2,020 to 5,222 s each on 4 vCPUs (AMD EPYC, Intel Xeon).", "r²SCAN relaxation in our DFT code, 128 runs (167 atoms): 122 to 805 s each on 16 vCPUs (AMD EPYC, Intel Xeon).", "HSE06 single point in our DFT code, 4 runs (167 atoms): 458 to 646 s each on 16 vCPUs (AMD EPYC)."]}